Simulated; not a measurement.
{"formula": "Y2Au2Zn", "space_group": "P4/mbm", "property": "electric field gradients and quadrupole couplings", "method": {"name": "r²SCAN", "program": "dft", "known_error": "These runs use's own PAW data, which differ from the ground state's."}, "notes": ["The gradients are for atoms at rest. Vzz is the tensor's principal value of largest size. A coupling is the size of eQVzz/h, for the isotope's tabulated quadrupole moment Q (Stone, IAEA, INDC(NDS)-0833, 2021).", "Spin–orbit coupling is left out, which can move the gradients at and beside Au. In our tests it moved some heavy elements' by next to nothing, and Bi's in Bi₂Se₃ by over half."], "caution": "Some of these results are doubtful; see the notes after them.", "structure": {"cell": {"a": 7.705, "c": 3.802}, "sites": [["Y", "4g", 0.1714, 0.6714, 0], ["Au", "4h", 0.3685, 0.8685, 0.5], ["Zn", "2b", 0, 0, 0.5]], "relaxed_in": "r²SCAN", "starting_structure": "a calculated one from the Alexandria database"}, "values": {"sites": {"Y": {"Vzz_1e21_V_per_m2": 4.86, "asymmetry": 0.48}, "Au": {"Vzz_1e21_V_per_m2": 19.2, "asymmetry": 0.06, "Vzz_axis": "along c", "isotope": "197Au", "quadrupole_coupling_size_MHz": 254, "highest_NQR_line_MHz": 127}, "Zn": {"Vzz_1e21_V_per_m2": 4.29, "asymmetry": 0.0, "isotope": "67Zn", "quadrupole_coupling_size_MHz": 12.7, "highest_NQR_line_MHz": 3.8}}}, "ground_state": {"method": "r²SCAN", "program": "dft", "energy_above_hull_meV_per_atom": 97, "magnetic_order": "none"}, "notes_on_the_results": {"notes": ["By Löwdin's projections in the DFT code, Au's d orbitals hold 9.59 electrons, and dxy + dx²−y² − (dxz + dyz)/2 − dz² is +0.02, with z along the axis of Vzz. These counts move charge from anions to cations, so they compare only between sites with like neighbours, and to about 0.03 electron. A positive imbalance makes Vzz more positive, but uneven p orbitals, which aren't counted, often outweigh it.", "The gradient at Au is less sure than the known error says. Those of linear gold(I) were 11 to 38% too small, and those of square-planar gold(III) up to 1.9 mm/s off, most of all where the measured one is near zero.", "At Y and Zn, a coarser mesh of k-points may change the gradient by up to a quarter, or by 0.04 × 10²¹ V/m² where it is small."]}, "run_times": {"this_property": ["r²SCAN single point with electric field gradients (10 atoms, 1,782 k-points): 2.5 min on 4 vCPUs (Intel Xeon).", "r²SCAN single point with electric field gradients on a coarser k-mesh as a check (10 atoms, 792 k-points): 21 s on 4 vCPUs (Intel Xeon).", "r²SCAN single point (10 atoms, 400 k-points): 26 s on 4 vCPUs (AMD EPYC).", "Together these used 13 vCPU-minutes."]}}